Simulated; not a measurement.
{"formula": "LiHF", "space_group": "Fmmm", "property": "effective masses", "method": {"name": "r²SCAN+rVV10 without spin–orbit coupling or phonons, as the bare bands' conductivity masses, averaged over each edge's carriers at 300 K", "program": "The DFT code and BoltzTraP2 26.3.1", "known_error": "In our tests against HSE06 with spin–orbit coupling, r²SCAN's mean masses were 8% off for the electrons of 12 semiconductors and 13% off for the holes of nine, which were mostly too light."}, "notes": ["The layers lie in the ab plane.", "A carrier's mass is the harmonic mean over directions.", "The distance to the next band is the least at one k-point, among the states within 0.1 eV of the edge.", "Values are capped at 50 mₑ. A heavier mass is only rough, and the interpolation's noise can make it far too light.", "Coordinates of k are in the reciprocal axes of the conventional cell.", "The remaining notes are on the crystal's structure and ground state.", "The gap in r²SCAN+rVV10 is typically 20 to 30% too narrow, by our tests."], "structure": {"cell": {"a": 3.862, "b": 3.882, "c": 13.316}, "sites": [["Li", "8i", 0, 0, 0.1776], ["H", "8g", 0.0965, 0, 0], ["F", "8i", 0, 0, 0.3274]], "relaxed_in": "r²SCAN+rVV10", "starting_structure": "a calculated one from the Alexandria database"}, "values": {"electron_mass_mₑ": 0.91, "electron_masses_by_direction_mₑ": {"along a": 0.55, "along b": 0.69, "along c": "over 50"}, "electron_mass_within_layers_mₑ": 0.61, "electron_density_of_states_mass_mₑ": 4.2, "effective_density_of_conduction_states_at_300_K_per_cm3": 2.2e+20, "conduction_bottom_at": "zone-boundary point k = (0.5, 0.5, 0.5)", "distance_to_the_next_conduction_band_eV": 3.55, "hole_mass_mₑ": 2.4, "hole_masses_by_direction_mₑ": {"along b": 1.6, "along a": 1.6, "along c": "over 50"}, "hole_mass_within_layers_mₑ": 1.6, "hole_density_of_states_mass_mₑ": 16, "effective_density_of_valence_states_at_300_K_per_cm3": 1.6e+21, "valence_top_at": "near k = (0.38, 0.38, 0.87)", "distance_to_the_next_valence_band_eV": 0.0}, "ground_state": {"method": "r²SCAN+rVV10", "program": "dft", "energy_above_hull_meV_per_atom": 58, "magnetic_order": "none"}, "notes_on_the_results": {"notes": ["Electrons, whose edge lies at the zone-boundary point k = (0.5, 0.5, 0.5): 0.55 mₑ along a, 0.69 along b and 110 along c, with a harmonic mean of 0.91. Within the layers the mass runs from 0.55 mₑ along a to 0.69 along b, with a harmonic mean of 0.61. Their density-of-states mass, with all bands and valleys, is 4.19 mₑ. At the edge's own wavevector, the next band lies 4.06 eV higher. Among the states within 0.1 eV of the edge, that vertical distance falls to about 3.55 eV.", "Holes, whose edge lies at a point near k = (0.38, 0.38, 0.87): 1.58 mₑ along b, 1.59 along a and 420 along c, with a harmonic mean of 2.37. Within the layers the mass runs from 1.58 mₑ along b to 1.59 along a, with a harmonic mean of 1.59. Their density-of-states mass, with all bands and valleys, is 16.3 mₑ. At the edge's own wavevector, the next band lies 0.19 eV lower. Among the states within 0.1 eV of the edge, that vertical distance falls to zero.", "The remaining notes are on the crystal's structure and ground state.", "The crystal's relaxation began in space group C2/m with 6 atoms in the primitive cell, and ended within 0.03 Å of the higher symmetry of space group Fmmm."]}, "run_times": {"this_property": ["r²SCAN+rVV10 single point with band energies, 6 runs (6 atoms, 180 k-points): from 5 s (bands at 1 k-point) to 10 s (bands at 305 k-points) on 4 vCPUs (Intel Xeon), summing to 48 s.", "BoltzTraP2, band interpolation and Boltzmann transport (6 atoms, 4 bands, 834 irreducible k-points): 31 s on 4 vCPUs (AMD EPYC).", "Together these used 5.3 vCPU-minutes."]}}